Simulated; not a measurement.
{"formula": "Nb2PtGa", "space_group": "P4/mmm", "property": "Bader charges", "method": {"name": "r²SCAN, with Bader's analysis of the density", "program": "our DFT code", "known_error": "In our tests on over 100 crystals, our DFT code's and VASP's mean charges of an element differed by 0.01 e in the median, and by about 0.3 e at most, in perchlorates, where our DFT code's match a calculation with all the electrons."}, "notes": ["A Bader charge is not an oxidation state: in a salt it's usually smaller, and in an alloy it also counts how the atoms share the space.", "Our own script averages the atoms' charges, and gives any maximum of the density on a bond between two like atoms of a non-metal or metalloid to those atoms.", "Electrons between the atoms, as in an electride, count as an atom's unless the density has a maximum there.", "The values leave out spin–orbit coupling."], "values": {"mean_charges_e": {"Nb": 0.85, "Pt": -1.57, "Ga": -0.13}, "mean_basin_volumes_Å3": {"Nb": 14.5, "Pt": 21.6, "Ga": 14.5}}, "structure": {"cell": {"a": 3.909, "c": 4.256}, "sites": [["Nb", "2e", 0, 0.5, 0.5], ["Pt", "1a", 0, 0, 0], ["Ga", "1c", 0.5, 0.5, 0]], "relaxed_in": "r²SCAN", "starting_structure": "a calculated one from the Alexandria database"}, "ground_state": {"method": "r²SCAN", "program": "our DFT code", "energy_above_hull_meV_per_atom": 91, "magnetic_order": "none"}, "run_times": {"this_property": ["Our DFT code, r²SCAN single point with Bader charges (4 atoms, 3,168 k-points): 43 s on 4 vCPUs (Intel Xeon)."]}}